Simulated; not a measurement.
{"formula": "Cu4InGa", "space_group": "F-43m", "property": "orbital make-up of the electronic states", "method": {"name": "r²SCAN, with Löwdin's projections of the states", "program": "our DFT code", "known_error": "In our tests on 61 crystals, our DFT code and VASP agreed within 0.05 eV on a centre and 1 point on a share nine times in ten, but another choice of orbitals often changes a share by 10 to 60% of itself, and typically moves a centre by 0.1 eV, or by 0.3 for an early metal's d and 0.7 for a metal's p."}, "notes": ["Our DFT code projects the states on free atoms' orbitals, made orthogonal by Löwdin's method, and our own script averages over energy, so counts and shares are approximate.", "A shell's centre is the mean energy of the middle 80% of its filled states, over all its element's atoms, and its marks are the means around their 10% and 90% points. Its count includes its share of the bonds, so a formally empty shell has one too.", "Energies are from the Fermi level, and states are counted down to −12 eV, or −17 for In 5s, In 5p, Ga 4s and Ga 4p. A shell may have gaps between its marks, so its centre is a mean and needn't be a level. Weight in a distant band can pull a mark far out, and the centre too.", "Densities of states are of both spins, and are converged to about 5%, except beside narrow peaks and in dips. Those at the Fermi level are averaged over about 0.1 eV, so beside a steep edge they take in its tail.", "The rest of the states lies in shells that aren't named, such as most elements' outer s, or in no orbital, as between the atoms. Most metals' empty p shells aren't projected on, so their neighbours' counts and shares take in part of that weight.", "These states are calculated without spin–orbit coupling, which would split In 5p."], "values": {"filled_shells": {"Cu 3d": {"electrons_per_atom": 9.7, "centre_eV": -3.07, "lower_mark_eV": -4.4, "upper_mark_eV": -1.9}, "In 5s": {"electrons_per_atom": 1.2, "centre_eV": -6.0, "lower_mark_eV": -9.6, "upper_mark_eV": -1.2}, "In 5p": {"electrons_per_atom": 2.4, "centre_eV": -4.16, "lower_mark_eV": -8.3, "upper_mark_eV": -0.5}, "Ga 4s": {"electrons_per_atom": 1.3, "centre_eV": -6.03, "lower_mark_eV": -9.6, "upper_mark_eV": -1.3}, "Ga 4p": {"electrons_per_atom": 2.4, "centre_eV": -3.89, "lower_mark_eV": -7.8, "upper_mark_eV": -0.5}}, "states_at_the_fermi_level_per_eV_per_atom": 0.23, "mean_states_per_eV_per_atom_in_ranges_from_the_fermi_level": {"−1.5 to 0 eV": 0.4, "−0.3 to 0 eV": 0.31, "0 to 0.3 eV": 0.17, "0 to 1.5 eV": 0.22}, "shares_at_the_fermi_level_percent": {"Cu 3d": 26, "Ga 4p": 23, "In 5p": 21, "In 5s": 4, "Ga 4s": 4, "the rest": 23}, "states_at_the_fermi_level_per_eV_per_atom_of_its_element": {"Cu 3d": 0.09, "In 5s": 0.06, "In 5p": 0.29, "Ga 4s": 0.055, "Ga 4p": 0.32}}, "structure": {"cell": {"a": 6.924}, "sites": [["Cu", "16e", 0.6248, 0.6248, 0.6248], ["In", "4a", 0, 0, 0], ["Ga", "4c", 0.25, 0.25, 0.25]], "relaxed_in": "r²SCAN", "starting_structure": "a calculated one from the Alexandria database"}, "ground_state": {"method": "r²SCAN", "program": "our DFT code", "energy_above_hull_meV_per_atom": 87, "magnetic_order": "none"}, "notes_on_the_results": {"notes": ["Within 1.5 eV of the Fermi level the density of states, per eV and atom and averaged over about 0.1 eV, is highest (0.77) at the lower end of that range. Within 1.5 eV of the Fermi level it is lowest (0.16) at +0.25 eV."]}, "run_times": {"this_property": ["Our DFT code, r²SCAN single point with density of states (6 atoms, 9×9×9 k-mesh, 17×17×17 k-mesh for the density of states): 31 s on 4 vCPUs (AMD EPYC)."]}}